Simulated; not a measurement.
{"formula": "BaSn2S5", "space_group": "Pccn", "property": "the gap in a hybrid whose exact exchange follows the crystal's screening at every distance", "method": {"name": "a range-separated dielectric-dependent hybrid, starting from the crystal as relaxed in r²SCAN+rVV10", "program": "dft", "run_in": "DD-RSH-CAM with spin–orbit coupling", "in_general": "DD-RSH-CAM (Chen et al., 2018, Phys. Rev. Materials 2, 073803) has full exact exchange at short range, and at long range a share 1/ε∞, by r²SCAN. Elements beyond Ni bring spin–orbit coupling, except beside some lanthanides. Zero-point motion is omitted. On 37 semiconductors without O or Cu, at measured cells, its mean error was 0.16 eV, and plain HSE06's 0.22. Many oxides' gaps are 0.5 to 1 eV too wide. The DFT code gives the permittivity, the screening and the levels. Our own scripts fit the range, and find the band edges, taking levels between the k-mesh's points from a like hybrid of shorter range."}, "structure": {"cell": {"a": 6.673, "b": 10.693, "c": 11.352}, "sites": [["Ba", "4c", 0.25, 0.25, 0.1979], ["Sn", "8e", 0.2463, 0.5597, 0.4716], ["S", "4d", 0.25, 0.75, 0.3438], ["S", "8e", 0.0499, 0.5287, 0.6505], ["S", "8e", 0.0708, 0.1357, 0.4364]], "relaxed_in": "r²SCAN+rVV10", "starting_structure": "a measured one from the Crystallography Open Database"}, "values": {"band_gap_by_DD-RSH-CAM_in_eV": 2.9, "excess_of_the_least_direct_gap_over_the_band_gap_by_DD-RSH-CAM_in_eV": 0.06, "electronic_permittivity_by_r²SCAN": 6.21, "inverse_range_of_the_screening_in_Å⁻¹": 1.24}, "notes_on_the_results": {"notes": ["The DFT code calculated the crystal as relaxed in r²SCAN+rVV10, with no atom moved, and made its orbitals self-consistent in the dielectric-dependent hybrid DD-RSH-CAM. Here its share of exact exchange falls from 100% at short range to 16.1% at long range, and the rest is PBE's. The share is half way down when two electrons are 0.38 Å apart.", "The share at long range is the inverse of the electronic permittivity, which by perturbation theory in r²SCAN is 6.21, the mean of the principal values 5.57, 6.41 and 6.64.", "The inverse range, μ = 1.24 Å⁻¹, is fitted to the screening, as calculated at 1856 wavevectors in the random-phase approximation on r²SCAN's bands.", "Band gap in DD-RSH-CAM, with spin–orbit coupling: 2.90 eV, indirect, from a point near k = (0, 0, 0.39) to Γ. At their nearest, the two edges' k-points lie 0.22 Å⁻¹ apart. The least direct gap is 2.96 eV, at Γ. Without the coupling the band gap is the same. The change that the coupling makes was found on a coarser k-mesh. Here k is in the reciprocal axes of the conventional cell."]}, "run_times": {"this_calculation": ["r²SCAN DFPT permittivity and Born charges with their ground state (32 atoms, 24 k-points, further k-points of its own for the field's response): 65 s on 16 vCPUs (AMD EPYC).", "RPA@r²SCAN dielectric matrix at one q-point with its ground state (32 atoms, 2 k-points, 3,379 empty bands, 100 eV screening cutoff): 3.8 min on 16 vCPUs (AMD EPYC).", "DD-RSH-CAM single point, 2 runs (32 atoms): 58 s (8 k-points) and 2.9 min (12 k-points) on 32 vCPUs (AMD EPYC).", "DD-RSH-CAM's screened stand-in single point with band energies, 2 runs (32 atoms): 3.0 min (12 k-points, bands at 8 k-points) and 15 min (8 k-points, bands at 6 k-points) on 32 vCPUs.", "r²SCAN+SOC single point with band energies (32 atoms, 12 k-points, with a search for the band edges over many further k-points): 57 s on 16 vCPUs (Intel Xeon).", "DD-RSH-CAM+SOC single point (32 atoms, 8 k-points): 23 min on 32 vCPUs (AMD EPYC).", "DD-RSH-CAM's screened stand-in+SOC single point with band energies (32 atoms, 8 k-points, bands at 1 k-point): 9.0 min on 32 vCPUs (AMD EPYC).", "Together these used 30 vCPU-hours."]}}